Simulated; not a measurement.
{"formula": "AgCo4Se8", "space_group": "F-43m", "property": "electric field gradients and quadrupole couplings", "method": {"name": "r²SCAN", "program": "dft", "known_error": "In our tests on 74 crystals, 83 quadrupole couplings of various elements lay typically 10% from the measured ones, and within 25% four times in five, though small ones can be far off."}, "notes": ["The gradients are for atoms at rest. Vzz is the tensor's principal value of largest size. A coupling is the size of eQVzz/h, for the isotope's tabulated quadrupole moment Q (Stone, IAEA, INDC(NDS)-0833, 2021). A site's number counts its element's sites in the structure's order."], "caution": "Some of these results are doubtful; see the notes after them.", "structure": {"cell": {"a": 10.073}, "sites": [["Ag", "4a", 0, 0, 0], ["Co", "16e", 0.3775, 0.3775, 0.3775], ["Se", "16e", 0.1422, 0.1422, 0.1422], ["Se", "16e", 0.6118, 0.6118, 0.6118]], "relaxed_in": "r²SCAN", "starting_structure": "a calculated one from the Alexandria database"}, "values": {"sites": {"Ag": {"Vzz_1e21_V_per_m2": 0.0}, "Co": {"Vzz_1e21_V_per_m2": -0.14, "asymmetry": 0.0, "Vzz_axis": "along ⟨111⟩", "isotope": "59Co", "quadrupole_coupling_size_MHz": 1.45, "highest_NQR_line_MHz": 0.31}, "Se1": {"Vzz_1e21_V_per_m2": 4.98, "asymmetry": 0.0}, "Se2": {"Vzz_1e21_V_per_m2": -0.83, "asymmetry": 0.0}}}, "ground_state": {"method": "r²SCAN", "program": "dft", "energy_above_hull_meV_per_atom": 46, "magnetic_order": "none"}, "notes_on_the_results": {"notes": ["At Co, a coarser mesh of k-points changes the gradient by 8%.", "Among the atoms of Co, Vzz lies along 4 different directions.", "By Löwdin's projections, Co's d orbitals hold 7.83 electrons, and dxy + dx²−y² − (dxz + dyz)/2 − dz² is +0.05, with z along the axis of Vzz. These counts move charge from anions to cations, so they compare only between sites with like neighbours, and to about 0.03 electron. A positive imbalance makes Vzz more positive, but uneven p orbitals, which aren't counted, often outweigh it.", "At Se1 and Se2, a coarser mesh of k-points may change the gradient by up to a quarter, or by 0.04 × 10²¹ V/m² where it is small."]}, "run_times": {"this_property": ["r²SCAN single point with electric field gradients, 2 runs (13 atoms): 27 s (7×7×7 k-mesh) and 46 s (9×9×9 k-mesh) on 4 vCPUs (Intel Xeon).", "r²SCAN single point (13 atoms, 7×7×7 k-mesh): 31 s on 4 vCPUs (Intel Xeon).", "Together these used 6.9 vCPU-minutes."]}}